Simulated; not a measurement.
{"formula": "NbWMo4", "space_group": "C2/m", "property": "plasma frequency and Fermi velocity", "method": {"name": "r²SCAN", "program": "Our DFT code and BoltzTraP2 26.3.1", "known_error": "In our tests on 28 metals, its plasma frequencies missed the measured ones by 13% in the median and were mostly too high, most of all in the magnets Fe and FeSn, at 1.7 and 2.6 times the measured."}, "notes": ["BoltzTraP2 interpolated the bands from 4606 irreducible k-points. The sums over the Fermi surface are at 300 K, without spin–orbit coupling. The plasma frequency is Drude's, unscreened. All electrons are taken to have one mean free path λ, which isn't calculated. Correlations that make electrons heavier are left out."], "values": {"plasma_frequency_eV": 7.2, "rms_fermi_velocity_1e5_m_per_s": 8.31, "resistivity_times_mean_free_path_1e-16_ohm_m2": 8.33, "lowest_plasma_frequency_eV": 6.93, "highest_plasma_frequency_eV": 7.33, "resistivity_times_mean_free_path_along_best_axis_1e-16_ohm_m2": 8.17, "resistivity_times_mean_free_path_along_worst_axis_1e-16_ohm_m2": 8.55}, "structure": {"cell": {"a": 10.045, "b": 3.175, "c": 6.354, "beta": 108.42}, "sites": [["Nb", "2a", 0, 0, 0], ["W", "2c", 0, 0, 0.5], ["Mo", "4i", 0.3304, 0, 0.6628], ["Mo", "4i", 0.3328, 0, 0.1689]], "relaxed_in": "r²SCAN", "starting_structure": "a calculated one from the Alexandria database"}, "ground_state": {"method": "r²SCAN", "program": "our DFT code", "energy_above_hull_meV_per_atom": 4, "magnetic_order": "none"}, "repeats": [{"of": "a sum over the Fermi surface", "report": ["Fermi surface at 300 K, on the structure that our DFT code relaxed, by BoltzTraP2 on VASP's bands in r²SCAN without spin–orbit coupling.", "The plasma frequency is 6.91 eV at 6° from the normal to the bc plane and 7.31 across that direction, with a root mean square of 7.18. The root-mean-square velocity is 8.30 × 10⁵ m/s. On its own k-mesh and at 300 K, this sum has 0.46 states per eV and atom at the Fermi level.", "With one mean free path for all electrons, the resistivity times that path is 8.19 × 10⁻¹⁶ Ω m² along b, 8.31 at 7° from the normal to the ab plane and 8.59 at 7° from a, with a harmonic mean of 8.36.", "Each run chooses its own uniform k-mesh, which here has 18,000 points, so part of any difference from another run may be the mesh's."], "run_times": {"this_calculation": ["BoltzTraP2, band interpolation and Boltzmann transport, 3 runs (6 atoms, 8 bands): from 16 s (248 irreducible k-points) to 28 s (1,679 irreducible k-points) on 4 vCPUs, summing to 60 s.", "BoltzTraP2, band interpolation and Boltzmann transport (6 atoms, 8 bands, 4,606 irreducible k-points): 2.5 min on 32 vCPUs (AMD EPYC)."]}}], "notes_on_the_results": {"notes": ["The plasma frequency is 7.33 eV at 6° from c, 7.32 along b and 6.93 at 6° from the normal to the bc plane, with a root mean square of 7.20. On their own k-mesh, these sums have 0.46 states per eV and atom at the Fermi level.", "The resistivity times λ is 8.17 × 10⁻¹⁶ Ω m² along b, 8.29 at 7° from the normal to the ab plane and 8.55 at 7° from a, with a harmonic mean of 8.33."]}, "run_times": {"this_property": ["Our DFT code, r²SCAN single point with band energies, 9 runs (6 atoms, 480 k-points): from 9 s (bands at 320 k-points) to 23 s (bands at 1,679 k-points) on 16 vCPUs (AMD EPYC), summing to 2.1 min.", "BoltzTraP2, band interpolation and Boltzmann transport, 3 runs (6 atoms, 8 bands): from 13 s (248 irreducible k-points) to 28 s (1,679 irreducible k-points) on 4 vCPUs (AMD EPYC), summing to 58 s.", "BoltzTraP2, band interpolation and Boltzmann transport (6 atoms, 8 bands, 4,606 irreducible k-points): 81 s on 32 vCPUs (AMD EPYC).", "Together these used 81 vCPU-minutes."]}}